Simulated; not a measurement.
{"formula": "La3Ni2Sn7", "space_group": "Cmmm", "property": "relaxed structure and formation energy", "method": {"name": "r²SCAN", "program": "dft", "known_error": "On alloys and other crystals with few anions or none in our tests, it missed measured formation enthalpies by 0.05 eV per atom and volumes by 1.5% on average. Its competing phases and elements may have used any of our builds. Put on one zero, their energies agreed within 0.13 meV per atom in nine of ten, but about one magnetic run in fifty ended in another state."}, "notes": ["A learned potential took the relaxation's first steps, and DFT finished it. No distortion of lower symmetry was looked for, except any that an order of spins or orbitals brings, so the crystal may be unstable against one.", "The values with spin–orbit coupling rest on a further run, with no atom moved. All the others leave it out.", "The hull is built from a list of measured and predicted phases of these elements, in the same method. Most of those were relaxed by a learned potential and then loosely by DFT, which in a few left the potential's cell as it was.", "In our tests the cohesive energies of 22 transition metals missed by 0.4 eV per atom on average, and a compound carries its elements' errors in proportion.", "The states at the Fermi level are averaged over about 0.1 eV.", "A label such as La1 counts that element's sites, in the structure's order.", "The formation energy is relative to double hcp La, ferromagnetic fcc Ni and grey Sn.", "Our list of phases has no other structure of this formula, so none was compared.", "The relaxed crystal is itself among the listed phases, one from the Materials Project.", "r²SCAN puts grey tin, the reference for Sn, about 0.1 eV per atom too far below white tin, the metal (against the real difference in Mehl et al., arXiv:2010.07168). So a metal's formation energy can be about 0.1 eV too high for each Sn atom, as our fit to measured intermetallics also finds, with a wide scatter. That changes its energy above the hull only where elemental Sn is a competing phase."], "structure": {"cell": {"a": 4.621, "b": 27.708, "c": 4.645}, "sites": [["La", "2a", 0, 0, 0], ["La", "4j", 0, 0.3153, 0.5], ["Ni", "4i", 0, 0.1277, 0], ["Sn", "2c", 0.5, 0, 0.5], ["Sn", "4i", 0, 0.2183, 0], ["Sn", "4i", 0, 0.4101, 0], ["Sn", "4j", 0, 0.0898, 0.5]], "relaxed_in": "r²SCAN", "before_relaxation": {"source": "a calculated one from the Materials Project", "space_group": "Cmmm", "cell": {"a": 4.623, "b": 27.771, "c": 4.633}, "sites": [["La", "2a", 0, 0, 0], ["La", "4j", 0, 0.3156, 0.5], ["Ni", "4i", 0, 0.1278, 0], ["Sn", "2c", 0.5, 0, 0.5], ["Sn", "4i", 0, 0.2183, 0], ["Sn", "4i", 0, 0.41, 0], ["Sn", "4j", 0, 0.0898, 0.5]]}}, "values": {"formation_energy_eV_per_atom": -0.664, "energy_above_hull_meV_per_atom": 0, "cohesive_energy_eV_per_atom": 4.32, "band_gap_eV": 0.0, "states_at_fermi_level_per_eV_per_atom": 0.34, "unenhanced_sommerfeld_coefficient_mJ_per_K2_per_mol_of_atoms": 0.8, "density_g_per_cm3": 7.62, "volume_Å3_per_atom": 24.78, "magnetic_order": "none", "formation_energy_with_spin_orbit_eV_per_atom": -0.664, "band_gap_with_spin_orbit_eV": 0.0, "states_at_fermi_level_with_spin_orbit_per_eV_per_atom": 0.34, "dimensions_of_bonding": 3, "is_polar": false, "nearest_neighbours_Å": {"Ni–Sn": 2.51, "La–Sn": 3.28}, "neighbours": {"La1": "12 Sn (4 at 3.28 and 8 at 3.40 Å) and 2 Ni at 3.54 Å", "La2": "10 Sn at 3.41 to 3.55 Å and 4 Ni at 3.64 Å", "Ni": "5 Sn (1 at 2.51, 2 at 2.54 and 2 at 2.55 Å) and 5 La (1 at 3.54 and 4 at 3.64 Å)", "Sn1": "4 La at 3.28 Å and 8 Sn at 3.40 Å [cuboctahedron]", "Sn2": "1 Ni at 2.51 Å, 2 Sn at 2.90 Å and 6 La (4 at 3.41 and 2 at 3.55 Å)", "Sn3 and Sn4": "2 Ni at 2.54 to 2.55 Å (131° apart), 6 Sn at 3.28 to 3.40 Å and 4 La at 3.40 to 3.51 Å"}, "lowest_mixture_of_other_formulas": [{"formula": "La2NiSn4", "space_group": "Amm2", "share_of_atoms": 0.583, "formation_energy_eV_per_atom": -0.716, "structure_is_from": "the Materials Project"}, {"formula": "LaNiSn3", "space_group": "Cmmm", "share_of_atoms": 0.417, "formation_energy_eV_per_atom": -0.586, "structure_is_from": "OQMD"}], "energy_above_that_mixture_meV_per_atom": -2}, "notes_on_the_results": {"notes": ["No lower state came from starting with parallel or opposed spins."]}, "run_times": {"relaxation_and_ground_state": ["The learned potential PET-OMat, first guess at the structure, which DFT may not use (12 atoms): 10 s on 4 vCPUs (AMD EPYC).", "r²SCAN single point, 14 runs: from 12 s (12 atoms, 120 k-points, light settings) to 52 s (24 atoms, 100 k-points, spin-polarised, light settings) on 4 vCPUs, summing to 7.2 min.", "r²SCAN relaxation (12 atoms, 120 k-points, 5 steps): 24 s on 4 vCPUs (Intel Xeon 6975P-C).", "r²SCAN single point with band energies (12 atoms, 243 k-points, bands at 166 k-points): 93 s on 4 vCPUs (Intel Xeon Platinum 8259CL).", "r²SCAN single point with density of states (12 atoms, 100 k-points, 800-point k-mesh for the density of states): 29 s on 4 vCPUs (Intel Xeon 6975P-C).", "r²SCAN+SOC single point with density of states (12 atoms, 100 k-points, 800-point k-mesh for the density of states): 4 s on one H100 GPU.", "Together these used 39 vCPU-minutes and 4 s of an H100."]}}